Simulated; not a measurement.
{"formula": "As2Te2Se", "space_group": "R-3m", "property": "surface energy and band edges", "of": {"face": "(0 1 -1 11)", "termination": "Te, with As at 0.57 Å beneath it as cut"}, "method": {"name": "r²SCAN+rVV10 on a slab", "program": "dft"}, "notes": ["The cut isn't flat, but goes round some atoms.", "The cut breaks 3.2 As–Se (2.83 Å) and 3.2 As–Te (2.80 Å) bonds per nm², for the two new faces together.", "The slab is bare and stoichiometric. A learned potential (PET-OMat) chose its cut and starting positions, from which r²SCAN+rVV10 relaxed it.", "The values leave out spin–orbit coupling.", "The remaining notes are on the crystal's structure and ground state.", "Without spin–orbit coupling, a narrow gap in r²SCAN+rVV10 of a compound of Sb, Te, Hg or Tl can be too wide as well as too narrow.", "With spin–orbit coupling a gap in r²SCAN+rVV10 is usually too narrow, so it needn't be nearer the real one than the gap without."], "caution": "Some of these results are doubtful; see the notes after them.", "values": {"surface_energy_J_per_m2": null, "ionisation_energy_eV": null, "electron_affinity_eV": null}, "structure": {"cell": {"a": 3.954, "c": 29.543}, "sites": [["As", "6c", 0, 0, 0.3898], ["Te", "6c", 0, 0, 0.2221], ["Se", "3a", 0, 0, 0]], "relaxed_in": "r²SCAN+rVV10", "starting_structure": "a calculated one, made by putting other elements into a structure from the Materials Project or the Crystallography Open Database and relaxing it with the learned potential PET-OMat", "slab": {"atoms": 30, "thickness_A": 12.7, "surface_cell": {"a": 3.95, "b": 16.08, "gamma": 82.9}}}, "ground_state": {"method": "r²SCAN+rVV10", "program": "dft", "energy_above_hull_meV_per_atom": 2, "magnetic_order": "none"}, "notes_on_the_results": {"notes": ["More than 3.5 Å below the face, neighbouring atoms move 0.5 Å against each other as the slab relaxes, so it may no longer be a piece of this crystal. So its figures are unreliable, and none is given as a value."], "on_the_method": {"known_error": "None applies, since it gives no value."}}, "run_times": {"this_property": ["The learned potential PET-OMat, first guess at the structure, which DFT may not use (5 atoms): 8 s on 4 vCPUs (Intel Xeon).", "The learned potential PET-OMat, screening and relaxations of candidate slabs, 3 runs (at most 128 atoms): from 36 s (1 face) to 77 s (14 faces) on 16 vCPUs, summing to 2.8 min.", "r²SCAN+rVV10 relaxation in a fixed cell (10 atoms, 36 k-points, cell with vacuum, 5 steps): 17 s on 4 vCPUs (Intel Xeon Platinum 8488C).", "r²SCAN+rVV10 relaxation in a fixed cell, 4 runs (cell with vacuum): from 8 s (15 atoms, 36 k-points, 2 steps) to 74 s (30 atoms, 12 k-points, 10 steps) on 16 vCPUs (AMD EPYC), summing to 3.0 min.", "r²SCAN+rVV10 single point, 6 runs: from 7 s (10 atoms, 64 k-points, cell with vacuum) to 20 s (5 atoms, 336 k-points) on 4 vCPUs, summing to 75 s.", "r²SCAN+rVV10 single point, 4 runs (cell with vacuum): from 14 s (30 atoms, 10 k-points) to 29 s (40 atoms, 24 k-points) on 16 vCPUs (AMD EPYC), summing to 85 s.", "r²SCAN+rVV10 single point with band energies, 2 runs (cell with vacuum): 9 s (15 atoms, 64 k-points, bands at 16 k-points) and 48 s (40 atoms, 24 k-points, bands at 21 k-points) on 16 vCPUs (AMD EPYC).", "r²SCAN+rVV10 single point with band energies, 2 runs (5 atoms, bands at 1 k-point): 6 s (121 k-points) and 6 s (169 k-points) on 4 vCPUs (AMD EPYC).", "HSE06 single point with band energies (5 atoms, 121 k-points, bands at 9 k-points): 19 s on 16 vCPUs (AMD EPYC).", "HSE06 single point, 2 runs (cell with vacuum): 39 s (10 atoms, 25 k-points) and 45 min (30 atoms, 10 k-points) on 16 vCPUs (AMD EPYC).", "Together these used 15 vCPU-hours.", "These runs were for 3 cuts of its faces together."]}}